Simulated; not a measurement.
{"step": "Ir(CH2CHCH2)(CO)* → Ir(CH2CHCH2)* + CO*", "face": "Ir(111)", "about": "Part of a network of reactions for the thermal atomic layer deposition of Ir on itself. The slab was cut from the crystal at rev-vdW-DF2's lattice (a = 3.859 Å), and is 11.1 Å thick, with its lowest 67% of atoms held. In rev-vdW-DF2's tests of this slab with Cl, CO and an adatom, a finer k-mesh than the energies' moved an energy of adsorption by up to 0.02 eV (1.0%), a wider cell (where the site was the same) by 0.05 eV (2.3%), and more held layers by 0.06 eV (2.9%), where the percentages are of those energies' mean size.", "method": "Plane-wave PAW DFT in our DFT code. rev-vdW-DF2 made the structures and vibrations, from starts that learned potentials proposed, and r²SCAN+rVV10, optB88-vdW and RPBE are single points on those structures. optB88-vdW is close kin to rev-vdW-DF2, so their agreement shows little, and RPBE has no dispersion, so it binds large fragments too weakly. A star marks what is adsorbed. Each fragment is alone in its cell on a clean face, where a film that grows is crowded and rough. Energies are electronic, with no zero-point energy unless they say so. The slab is Ir96, with its lowest 64 atoms held, in a cell of 1.03 nm² by 30 Å, with a dipole correction. Its k-mesh is 2×2 shifted for structures and 3×3 shifted for energies, which are extrapolated from a Gaussian smearing of 0.2 eV. Each energy had a search for lower electronic states. rev-vdW-DF2's also tested for a magnet, and the other methods have spin only where it found one. Wavenumbers are with the slab held still, so by the reduced mass the stretch of a bond to one of its atoms is too low, by up to about half where that atom is much the lighter. Reactants and products are each at their lowest found, and apart, from runs that aren't among those timed here. Atoms count as bonded within 1.22 times the sum of their covalent radii plus 0.1 Å, and hollows of different stacking aren't told apart.", "search": "The learned potential PET-MAD began 18 scans and 40 guesses with the bonds half made, and refined the lowest, which it also tried at 24 other places. Another learned potential climbed from 32 copies of the lowest tops. DFT tried 4 of the lowest paths, and a lower one may exist. Moves between sites and conformers are taken to be faster than the step. One calculator jumped between all these structures, which is the likely cause of any warning on its trajectory's energy.", "known_errors": ["Against 15 barriers of small molecules on Ru, Rh, Ir and NiAl, derived from measurements (three are those of functionals that match molecular beams, one of them RPBE), the mean absolute error was 0.41 eV (46% of the mean size) in rev-vdW-DF2, 0.50 (55%) in r²SCAN+rVV10, 0.35 (39%) in optB88-vdW and 0.16 (18%) in RPBE. On average rev-vdW-DF2 put the 7 from the gas 0.56 eV (77%) too low, the 5 splittings on the surface 0.29 eV (31%) too low and the 3 recombinations 0.28 eV (22%) too high. In rev-vdW-DF2, 29 differences between them of over 0.2 eV (0.87 on average) were 58% off, and 86% had the right sign. So rev-vdW-DF2 missed our pass mark (0.2 eV and 25%, with differences under 50% off and 85% right in sign). RPBE met it. Trends between faces are barely tested. No measured case had a halogen, a precursor or a large ligand, or was on Mo or a silicide.", "In all 26 whole reactions that were checked against tabulated enthalpies (of metal halides, carbonyls and RuO₄), all four methods put the way from the gaseous precursor to the film too far uphill, by a mean 1.6 to 1.9 eV a molecule (47% to 57% of the mean size). Their spread doesn't show this error, and how it's shared among the steps is unknown.", "A random 162 steps were searched again on PET-MAD alone, about three times as hard and from another seed. In rev-vdW-DF2 its top was over 0.1 eV lower (about 14% of a typical barrier) in 24, and that much higher in 11. Only 10 of the lower ones were converged saddles that lead to the products, and those were at most 0.5 eV lower.", "As a test of the program alone, VASP made r²SCAN+rVV10 single points on the same structures for 1099 steps of smaller fragments without spin. Its barriers differed from our DFT code's by a mean 0.004 eV (0.6% of their mean size), and by at most 0.03."], "outcome": "The top is a saddle that was converged on DFT's forces, with a negative curvature along its mode. DFT relaxations from its two sides gave the structures before and after it. Those could stop at 0.05 eV/Å, so either may be a shelf and no true minimum.", "top_above_the_reactants_eV": {"rev-vdW-DF2": 0.22, "r²SCAN+rVV10": 0.19, "optB88-vdW": 0.19, "RPBE": 0.18, "range": "0.04 eV, 21% of their mean size (0.03 eV without RPBE)"}, "reaction_energy_eV": {"rev-vdW-DF2": -0.16, "r²SCAN+rVV10": -0.19, "optB88-vdW": -0.18, "RPBE": -0.32, "range": "0.16 eV, 75% of their mean size (0.03 eV without RPBE)", "signs": "agree"}, "rates": {"about": "By transition-state theory, at kT/h over the highest in free energy of the top and the two sides, with no tunnelling, diffusion or count of equivalent paths. Where two fragments meet, a constant is per site, and is to be multiplied by both coverages. The adsorbate's atoms vibrate harmonically on a rigid slab, with imaginary modes and those under 50 cm⁻¹ raised to that, which understates the entropy of what is loosely bound.", "°C": [200, 300, 400], "forward": {"rev-vdW-DF2_zero_point_change_to_the_top_eV": -0.01, "rev-vdW-DF2_prefactor_over_the_top_at_300_°C_per_s": "4.7e+12", "log10_rate_constant_per_s": {"rev-vdW-DF2": [10.5, 10.9, 11.2], "r²SCAN+rVV10": [10.8, 11.2, 11.4], "optB88-vdW": [10.7, 11.1, 11.3], "RPBE": [10.9, 11.2, 11.4], "range": [0.4, 0.3, 0.2], "range_without_RPBE": [0.3, 0.3, 0.2]}}, "backward": {"rev-vdW-DF2_zero_point_change_to_the_top_eV": -0.01, "rev-vdW-DF2_prefactor_over_the_top_at_300_°C_per_s": "1.2e+12", "log10_rate_constant_per_s": {"rev-vdW-DF2": [8.1, 8.8, 9.3], "r²SCAN+rVV10": [8.2, 8.9, 9.3], "optB88-vdW": [8.2, 8.9, 9.4], "RPBE": [6.8, 7.7, 8.4], "range": [1.4, 1.2, 1.0], "range_without_RPBE": [0.1, 0.1, 0.1]}}}, "in_rev-vdW-DF2": {"apart": {"Ir(CH2CHCH2)(CO)*": "Ir to 3 Ir; C to 1 Ir", "Ir(CH2CHCH2)*": "Ir to 3 Ir", "CO*": "C to 1 Ir"}, "along_the_path": {"before": {"eV_against_the_top_on_the_structures_mesh": -0.22, "parting_Ir1–C10_Å": 2.07, "bonded": "Ir to 3 Ir; C to 1 Ir"}, "top": {"eV_against_the_top_on_the_structures_mesh": 0.0, "parting_Ir1–C10_Å": 2.68, "bonded": "Ir to 3 Ir; C to 1 Ir"}, "after": {"eV_against_the_top_on_the_structures_mesh": -0.04, "parting_Ir1–C10_Å": 3.15, "bonded": "Ir to 3 Ir; C to 1 Ir"}}, "at_the_top": {"bonds_to_the_slab_Å": {"Ir1–Ir(s)": [2.45, 2.57, 2.94], "C10–Ir(s)": [1.86]}, "own_bonds_Å": {"Ir1–C2": 2.15, "Ir1–C5": 2.13, "C2–C5": 1.43, "Ir1–C7": 2.13, "C5–C7": 1.43, "C10–O11": 1.17}, "bader_charge_e": 0.05, "bader_charges_e": {"Ir1": 0.24, "C2": -0.12, "C5": -0.06, "C7": -0.11, "C10": 0.91, "O11": -1.11}, "work_function_eV": {"clean": 5.75, "with_it": 4.88}, "d_band_centre_of_the_bonded_atoms_when_clean_eV": -2.13, "largest_move_of_a_slab_atom_Å": 0.3, "wavenumbers_cm-1": "64i 50 58 65 93 103 123 147 333 362 386 418 451 496 524 724 755 885 920 931 956 998 1172 1192 1366 1436 1449 1935 2990 3009 3060 3090 3106", "structure_Å": "Ir1 0.00 0.00 2.06; C2 0.70 0.45 4.04; H3 0.55 -0.49 4.59; H4 1.69 0.90 4.16; C5 -0.42 1.27 3.72; H6 -0.30 2.34 3.53; C7 -1.62 0.60 3.31; H8 -2.45 1.18 2.91; H9 -1.91 -0.34 3.80; C10 2.21 -1.52 2.13; O11 2.54 -1.82 3.21; Ir(s) 1.99 -1.28 0.30; Ir(s) 0.66 1.19 0.02; Ir(s) -0.83 -1.35 0.03"}}, "run_times": ["a search for a fragment's poses with the learned potential PET-MAD (107 atoms): 1,424 s on 16 vCPUs (AMD EPYC).", "a search for a step's saddles with the learned potential PET-MAD (107 atoms): 2,361 s on 16 vCPUs (AMD EPYC).", "rev-vdW-DF2 search for a saddle and its ends in our DFT code, with the learned potential PET-MAD choosing the steps, 2 runs (107 atoms): 922 to 1,232 s each on 16 vCPUs (AMD EPYC).", "rev-vdW-DF2 relaxation of a slab in our DFT code (96 atoms): 58 s on 16 vCPUs (AMD EPYC).", "rev-vdW-DF2 single point on a slab in our DFT code, with a search for lower electronic states, 3 runs (96 to 107 atoms): 37 to 935 s each on 16 vCPUs (AMD EPYC).", "r²SCAN+rVV10 single point on a slab in our DFT code, with a search for lower electronic states, 2 runs (96 to 107 atoms): 276 to 450 s each on 16 vCPUs (AMD EPYC).", "optB88-vdW single point on a slab in our DFT code, with a search for lower electronic states, 2 runs (96 to 107 atoms): 70 to 133 s each on 16 vCPUs (AMD EPYC).", "RPBE single point on a slab in our DFT code, with a search for lower electronic states, 2 runs (96 to 107 atoms): 52 to 117 s each on 16 vCPUs (AMD EPYC).", "searches for saddles and their ends with a learned potential, and not DFT (107 atoms): 7 s on one shared H100.", "rev-vdW-DF2 force constants of an adsorbate by finite differences in our DFT code, 2 runs (107 atoms): 1,026 to 2,028 s each on 16 vCPUs (AMD EPYC, Intel Xeon)."]}